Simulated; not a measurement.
{"formula": "ScHfPTe", "space_group": "R3m", "property": "Bader charges", "method": {"name": "r²SCAN, with Bader's analysis of the density", "program": "our DFT code", "known_error": "In our tests on over 100 crystals, our DFT code's and VASP's mean charges of an element differed by 0.01 e in the median, and by about 0.3 e at most, in perchlorates, where our DFT code's match a calculation with all the electrons."}, "notes": ["A Bader charge is not an oxidation state: in a salt it's usually smaller, and in an alloy it also counts how the atoms share the space.", "Our own script averages the atoms' charges, and gives any maximum of the density on a bond between two like atoms of a non-metal or metalloid to those atoms.", "Electrons between the atoms, as in an electride, count as an atom's unless the density has a maximum there.", "The values leave out spin–orbit coupling."], "caution": "The crystal's structure or ground state is in some doubt; see the notes after the results.", "values": {"mean_charges_e": {"Sc": 1.53, "Hf": 1.71, "P": -2.02, "Te": -1.22}, "mean_basin_volumes_Å3": {"Sc": 12.1, "Hf": 14.3, "P": 25.5, "Te": 33.4}}, "structure": {"cell": {"a": 3.818, "c": 20.276}, "sites": [["Sc", "3a", 0, 0, 0], ["Hf", "3a", 0, 0, 0.2007], ["P", "3a", 0, 0, 0.5981], ["Te", "3a", 0, 0, 0.7698]], "relaxed_in": "r²SCAN", "starting_structure": "a calculated one from the Alexandria database"}, "ground_state": {"method": "r²SCAN", "program": "our DFT code", "energy_above_hull_meV_per_atom": 100, "magnetic_order": "none"}, "notes_on_the_results": {"notes": ["The remaining notes are on the crystal's structure and ground state.", "The ground state's bands, in r²SCAN, touch or overlap only slightly, and that functional can close a real gap."]}, "run_times": {"this_property": ["Our DFT code, r²SCAN single point with Bader charges (4 atoms, 2,916 k-points): 62 s on 4 vCPUs (Intel Xeon)."]}}